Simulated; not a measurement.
{"formula": "Y2Ti2Si2C", "space_group": "I4/mmm", "property": "relaxed structure and formation energy", "method": {"name": "r²SCAN", "program": "dft", "known_error": "On alloys and other crystals with few anions or none in our tests, it missed measured formation enthalpies by 0.05 eV per atom and volumes by 1.5% on average. Its competing phases and elements may have used any of our builds. Put on one zero, their energies agreed within 0.13 meV per atom in nine of ten, but about one magnetic run in fifty ended in another state."}, "notes": ["A learned potential took the relaxation's first steps, and DFT finished it. No distortion of lower symmetry was looked for, except any that an order of spins or orbitals brings, so the crystal may be unstable against one.", "The hull is built from a list of measured and predicted phases of these elements, in the same method. Most of those were relaxed by a learned potential and then loosely by DFT, which in a few left the potential's cell as it was.", "In our tests the cohesive energies of 22 transition metals missed by 0.4 eV per atom on average, and a compound carries its elements' errors in proportion.", "The states at the Fermi level are averaged over about 0.1 eV.", "Our list of phases has no other structure of this formula, so none was compared.", "r²SCAN can give a metal moments that are too large, or that the real one lacks, and can choose the wrong order."], "structure": {"cell": {"a": 4.147, "c": 14.948}, "sites": [["Y", "4e", 0, 0, 0.1676], ["Ti", "4c", 0, 0.5, 0], ["Si", "4e", 0, 0, 0.3761], ["C", "2a", 0, 0, 0]], "relaxed_in": "r²SCAN", "before_relaxation": {"source": "a calculated one from the Alexandria database", "space_group": "I4/mmm", "cell": {"a": 4.142, "c": 15.036}, "sites": [["Y", "4e", 0, 0, 0.1672], ["Ti", "4c", 0, 0.5, 0], ["Si", "4e", 0, 0, 0.3759], ["C", "2a", 0, 0, 0]]}}, "values": {"formation_energy_eV_per_atom": -0.875, "energy_above_hull_meV_per_atom": 5, "cohesive_energy_eV_per_atom": 5.81, "band_gap_eV": 0.0, "states_at_fermi_level_per_eV_per_atom": 0.46, "unenhanced_sommerfeld_coefficient_mJ_per_K2_per_mol_of_atoms": 1.08, "density_g_per_cm3": 4.41, "volume_Å3_per_atom": 18.36, "magnetic_order": "ferromagnetic", "kind_of_order_is_decided_in_this_method": true, "net_moment_μB_per_formula_unit": 1.86, "dimensions_of_bonding": 3, "is_polar": false, "nearest_neighbours_Å": {"Ti–C": 2.07, "Y–C": 2.5, "Ti–Si": 2.78}, "neighbours": {"Y": "1 C at 2.50 Å, 5 Si (4 at 3.00 and 1 at 3.12 Å) and 4 Ti at 3.25 Å", "Ti": "2 C at 2.07 Å (180° apart), 4 Si at 2.78 Å, 4 Ti at 2.93 Å and 4 Y at 3.25 Å", "Si": "4 Ti at 2.78 Å and 5 Y (4 at 3.00 and 1 at 3.12 Å)", "C": "4 Ti at 2.07 Å and 2 Y at 2.50 Å [CTi₄Y₂ octahedron]"}, "shortest_distances_of_other_pairs_Å": {"Si–Si": 3.71, "Y–Y": 3.83}, "lowest_mixture_of_other_formulas": [{"formula": "Y5Si3", "space_group": "P6_3/mcm", "share_of_atoms": 0.298, "formation_energy_eV_per_atom": -0.784, "structure_is_from": "the Materials Project"}, {"formula": "Ti6C5", "space_group": "C2/m", "share_of_atoms": 0.296, "formation_energy_eV_per_atom": -0.984, "structure_is_from": "Alexandria"}, {"formula": "Ti15Si9C", "space_group": "P6_3mc", "share_of_atoms": 0.207, "formation_energy_eV_per_atom": -0.85, "structure_is_by_analogy": true}, {"formula": "YSi", "space_group": "Cmcm", "share_of_atoms": 0.199, "formation_energy_eV_per_atom": -0.9, "structure_is_from": "the Materials Project"}], "energy_above_that_mixture_meV_per_atom": 5}, "notes_on_the_results": {"notes": ["The formation energy is relative to hcp Y (ferromagnetic in r²SCAN, unlike the real metal; the moments lower that metal by about 40 meV per Y atom), ω-Ti (lower in r²SCAN than its usual form), diamond Si and graphite."]}, "run_times": {"relaxation_and_ground_state": ["The learned potential PET-MAD, first guess at the structure, which DFT may not use (7 atoms): 13 s on 4 vCPUs (AMD EPYC).", "r²SCAN single point, 9 runs: from 7 s (7 atoms, 400 k-points, light settings) to 24 s (14 atoms, 196 k-points, spin-polarised, light settings) on 4 vCPUs (AMD EPYC), summing to 2.2 min.", "r²SCAN single point, 5 runs (spin-polarised): from 11 s (7 atoms, 1,152 k-points) to 45 s (28 atoms, 128 k-points, light settings) on 16 vCPUs (AMD EPYC), summing to 1.8 min.", "r²SCAN relaxation, 4 runs (spin-polarised): from 12 s (7 atoms, 400 k-points, 6 steps) to 3.5 min (28 atoms, 288 k-points, 3 steps) on 16 vCPUs, summing to 7.9 min.", "r²SCAN single point, 2 runs (spin-polarised, light settings): 83 s (7 atoms, 400 k-points) and 3.0 min (14 atoms, 196 k-points) on 4 vCPUs (AMD EPYC).", "r²SCAN single point (14 atoms, 576 k-points, spin-polarised): 59 s on 16 vCPUs (AMD EPYC).", "r²SCAN relaxation (14 atoms, 160 k-points, spin-polarised, 7 steps): 1.9 min on 16 vCPUs (AMD EPYC).", "r²SCAN single point with band energies (7 atoms, 1,152 k-points, bands at 172 k-points, spin-polarised): 14 s on 16 vCPUs (AMD EPYC).", "Together these used 3.9 vCPU-hours."]}}